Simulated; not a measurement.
{"formula": "C6H13NO2", "space_group": "P1", "property": "effective masses", "method": {"name": "r²SCAN+rVV10 without spin–orbit coupling or phonons, as the bare bands' conductivity masses, averaged over each edge's carriers at 300 K", "program": "The DFT code and BoltzTraP2 26.3.1"}, "notes": ["A carrier's mass is the harmonic mean over directions.", "The distance to the next band is the least at one k-point, among the states within 0.1 eV of the edge.", "Values are capped at 50 mₑ. A heavier mass is only rough, and the interpolation's noise can make it far too light.", "Coordinates of k are in the reciprocal axes of the conventional cell.", "The remaining notes are on the crystal's structure and ground state.", "In a crystal of molecules, the gap in r²SCAN+rVV10 was typically 35 to 45% narrower than by G₀W₀ in our tests."], "caution": "Some of these results are doubtful; see the notes after them.", "values": {"electron_mass_mₑ": 11, "electron_masses_by_direction_mₑ": {"at 17° from [110]": 4.3, "at 26° from [1−11]": 27, "at 11° from [011]": "over 50"}, "electron_density_of_states_mass_mₑ": 10, "effective_density_of_conduction_states_at_300_K_per_cm3": 8e+20, "conduction_bottom_at": "zone-boundary point k = (0.5, 0, 0)", "distance_to_the_next_conduction_band_eV": 0.13, "hole_mass_mₑ": 6.2, "hole_masses_by_direction_mₑ": {"at 3° from b": 2.4, "at 10° from the normal to the bc plane": 16, "normal to the ab plane": "over 50"}, "hole_density_of_states_mass_mₑ": 13, "effective_density_of_valence_states_at_300_K_per_cm3": 1.2e+21, "valence_top_at": "near k = (0.02, 0.28, −0.22)", "distance_to_the_next_valence_band_eV": 0.02}, "structure": {"cell": {"a": 5.088, "b": 5.377, "c": 13.363, "alpha": 92.7, "beta": 98.01, "gamma": 111.28}, "sites": [["C", "1a", 0, 0, 0], ["C", "1a", 0.0039, 0.7222, 0.0183], ["C", "1a", 0.0583, 0.3545, 0.5651], ["C", "1a", 0.0744, 0.692, 0.1319], ["C", "1a", 0.3098, 0.9446, 0.1886], ["C", "1a", 0.6303, 0.0893, 0.6423], ["C", "1a", 0.6471, 0.978, 0.4605], ["C", "1a", 0.757, 0.0977, 0.7536], ["C", "1a", 0.7732, 0.8263, 0.7763], ["C", "1a", 0.8255, 0.079, 0.5662], ["C", "1a", 0.8058, 0.612, 0.1809], ["C", "1a", 0.8514, 0.5243, 0.2865], ["H", "1a", 0.1838, 0.4383, 0.6405], ["H", "1a", 0.2044, 0.3434, 0.5138], ["H", "1a", 0.1495, 0.5245, 0.1341], ["H", "1a", 0.169, 0.6927, 0.8864], ["H", "1a", 0.2103, 0.4748, 0.9683], ["H", "1a", 0.2264, 0.1043, 0.1975], ["H", "1a", 0.3565, 0.0269, 0.795], ["H", "1a", 0.3888, 0.9072, 0.2642], ["H", "1a", 0.4229, 0.807, 0.9891], ["H", "1a", 0.4278, 0.9156, 0.6254], ["H", "1a", 0.491, 1.0195, 0.1485], ["H", "1a", 0.4919, 0.7732, 0.4579], ["H", "1a", 0.5285, 0.1064, 0.4385], ["H", "1a", 0.5781, 0.2688, 0.6342], ["H", "1a", 0.5721, 0.3567, 0.8109], ["H", "1a", 0.6267, 0.1417, 0.8931], ["H", "1a", 0.6341, 0.4488, 0.1316], ["H", "1a", 0.654, 0.4623, 0.3184], ["H", "1a", 0.7823, 0.9807, 0.4035], ["H", "1a", 0.7374, 0.7823, 0.1849], ["H", "1a", 0.7943, 0.5702, 0.9869], ["H", "1a", 0.9273, 0.9374, 0.5887], ["H", "1a", 0.9692, 0.2564, 0.7729], ["H", "1a", 0.92, 0.3536, 0.2838], ["H", "1a", 0.9615, 0.4959, 0.538], ["H", "1a", 1.0136, 0.6851, 0.3396], ["O", "1a", 0.2163, 0.1656, 0.9721], ["O", "1a", 0.5557, 0.6583, 0.803], ["O", "1a", 0.7814, 0.0449, 0.0151], ["O", "1a", 0.9972, 0.7874, 0.7649], ["N", "1a", 0.2154, 0.6714, 0.9624], ["N", "1a", 0.5672, 0.1599, 0.8175]], "relaxed_in": "r²SCAN+rVV10", "starting_structure": "a measured one from the Crystallography Open Database"}, "ground_state": {"method": "r²SCAN+rVV10", "program": "dft", "energy_above_hull_meV_per_atom": 63, "magnetic_order": "none"}, "notes_on_the_results": {"notes": ["Electrons, whose edge lies at the zone-boundary point k = (0.5, 0, 0): 4.35 mₑ at 17° from [110], 26.9 at 26° from [1−11] and 56 at 11° from [011], with a harmonic mean of 10.5. Their density-of-states mass, with all bands and valleys, is 10.0 mₑ. At the edge's own wavevector, the next band lies 0.38 eV higher. Among the states within 0.1 eV of the edge, that vertical distance falls to about 0.13 eV.", "The valence band comes within 0.02 eV of its top at a point near k = (0.26, −0.26, 0) too.", "Holes, whose edge lies at a point near k = (0.02, 0.28, −0.22): 2.37 mₑ at 3° from b, 16.1 at 10° from the normal to the bc plane and 2600 normal to the ab plane, with a harmonic mean of 6.19. Their band comes within 0.02 eV of that edge at a point near k = (0.26, −0.26, 0). Their density-of-states mass, with all bands and valleys, is 13.0 mₑ. At the edge's own wavevector, the next band lies 0.10 eV lower. Among the states within 0.1 eV of the edge, that vertical distance falls to about 0.02 eV.", "HSE06 puts the conduction bottom at Γ, so the electrons' masses may differ from these.", "HSE06 puts the valence top near k = (0.26, −0.26, 0), so the holes' masses may differ from these.", "The remaining notes are on the crystal's structure and ground state.", "Its volume ends 6% smaller than in the measured structure from which it began. The calculation leaves out thermal and zero-point expansion."], "on_the_method": {"known_error": "We have no test on crystals of molecules or on bands as narrow as its electrons' and holes', whose masses depend strongly on the functional, and whose real carriers often hop as small polarons."}}, "run_times": {"this_property": ["r²SCAN+rVV10 single point with band energies, 6 runs (44 atoms, 32 k-points): from 9 s (bands at 1 k-point) to 45 s (bands at 320 k-points) on 16 vCPUs (AMD EPYC), summing to 2.3 min.", "BoltzTraP2, band interpolation and Boltzmann transport (44 atoms, 7 bands, 389 irreducible k-points): 12 s on 4 vCPUs (AMD EPYC).", "Together these used 38 vCPU-minutes."]}}